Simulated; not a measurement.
{"formula": "W2RhPt2", "space_group": "C2/m", "property": "electric field gradients and quadrupole couplings", "method": {"name": "r²SCAN", "program": "dft", "known_error": "These runs use's own PAW data, which differ from the ground state's."}, "notes": ["The gradients are for atoms at rest. Vzz is the tensor's principal value of largest size.", "Spin–orbit coupling is left out, which can move the gradients at and beside W and Pt. In our tests it moved some heavy elements' by next to nothing, and Bi's in Bi₂Se₃ by over half.", "We haven't compared a gradient at W and Pt with measurement, so the known error doesn't cover it."], "caution": "Some of these results are doubtful; see the notes after them.", "values": {"sites": {"W": {"Vzz_1e21_V_per_m2": 8.87, "asymmetry": 0.32}, "Rh": {"Vzz_1e21_V_per_m2": 1.07, "asymmetry": 0.58}, "Pt": {"Vzz_1e21_V_per_m2": 4.96, "asymmetry": 0.4, "Vzz_axis": "along a"}}}, "structure": {"cell": {"a": 9.184, "b": 2.728, "c": 6.825, "beta": 118.52}, "sites": [["W", "4i", 0.1995, 0, 0.7972], ["Rh", "2a", 0, 0, 0], ["Pt", "4i", 0.4039, 0, 0.6073]], "relaxed_in": "r²SCAN", "starting_structure": "a calculated one from the Alexandria database"}, "ground_state": {"method": "r²SCAN", "program": "dft", "energy_above_hull_meV_per_atom": 100, "magnetic_order": "none"}, "notes_on_the_results": {"notes": ["By Löwdin's projections in the DFT code, Pt's d orbitals hold 8.86 electrons, and dxy + dx²−y² − (dxz + dyz)/2 − dz² is +0.04, with z along the axis of Vzz. These counts move charge from anions to cations, so they compare only between sites with like neighbours, and to about 0.03 electron. A positive imbalance makes Vzz more positive, but uneven p orbitals, which aren't counted, often outweigh it.", "The gradient at Pt is what is left of large parts that cancel.", "At W and Rh, a coarser mesh of k-points may change the gradient by up to a quarter, or by 0.04 × 10²¹ V/m² where it is small."]}, "run_times": {"this_property": ["r²SCAN single point with electric field gradients (5 atoms, 5,292 k-points): 2.7 min on 4 vCPUs (Intel Xeon).", "r²SCAN single point with electric field gradients on a coarser k-mesh as a check (5 atoms, 2,688 k-points): 93 s on 4 vCPUs (Intel Xeon).", "r²SCAN single point (5 atoms, 1,152 k-points): 24 s on 4 vCPUs (Intel Xeon).", "Together these used 19 vCPU-minutes."]}}